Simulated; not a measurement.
{"formula": "Li2Pt3B", "space_group": "P4_332", "property": "sound speeds, the Debye temperature, and rough estimates of the thermal conductivity", "method": {"name": "Christoffel's equation for sound, starting from the crystal as relaxed in SCAN", "program": "VASP 6.6.1", "in_general": "The elastic constants, from strained cells in the ground state's own method, give the speeds and the Debye temperature. Cahill's model gives the conductivity of a glass, and Slack's formula a rough one for the crystal, with no scattering calculated and the anharmonicity guessed from Poisson's ratio. In our test on 51 measured crystals, with r²SCAN's elastic constants, Slack's was typically off by a factor of 2.6, either way. The ground state's own program gives the stresses. Our own scripts fit the elastic constants to them, and apply the published formulas."}, "caution": "Some of these results are doubtful; see the notes after them.", "structure": {"cell": {"a": 6.735}, "sites": [["Li", "8c", 0.4451, 0.4451, 0.4451], ["Pt", "12d", 0.125, 0.6875, 0.5625], ["B", "4a", 0.125, 0.125, 0.125]], "relaxed_in": "SCAN", "starting_structure": "a measured one from the Crystallography Open Database"}, "values": {"longitudinal_sound_speed_of_a_polycrystal_in_km/s": null, "shear_sound_speed_of_a_polycrystal_in_km/s": null, "Debye_mean_of_the_sound_speeds_in_km/s": null, "highest_sound_speed_in_any_direction_in_km/s": null, "lowest_sound_speed_in_any_direction_in_km/s": null, "acoustic_impedance_of_a_polycrystal_in_MRayl": null, "Debye_temperature_from_the_elastic_constants_in_K": null, "least_lattice_thermal_conductivity_at_300_K_by_Cahill's_model_in_W/(m_K)": null, "lattice_thermal_conductivity_at_300_K_by_Slack's_formula_in_W/(m_K)": null}, "notes_on_the_results": {"notes": ["Sound, from the elastic constants by VASP's SCAN: there are no speeds to give.", "Stiffness: a strain of about 2% moves atoms by up to 0.19 Å, which gains up to 10 meV per atom, so the crystal is unstable or nearly so, and there are no reliable elastic constants.", "A linear fit to the stresses all the same gives, in GPa, C₁₁ = 220, C₁₂ = 151, C₄₄ = 49.7 (atoms relaxed under strains of about 2%). Hill's mean of those gives a bulk modulus of 174 GPa and a shear modulus of 43.0 GPa. These numbers may be far off, and don't count as results."]}, "run_times": {"this_calculation": ["The learned potential PET-OMat, finite-difference Hessian to precondition DFT's relaxation, 2 runs (24 atoms): 12 to 13 s each on 4 vCPUs (AMD EPYC).", "VASP, SCAN relaxation in a fixed cell for the elastic constants, 2 runs (24 atoms, 9×9×9 k-mesh): 2.3 h (17 steps) and 2.7 h (22 steps) on 32 vCPUs.", "VASP, SCAN single point for the elastic constants (24 atoms, 9×9×9 k-mesh): 10 min on 16 vCPUs (AMD EPYC).", "Together these used 163 vCPU-hours."]}}